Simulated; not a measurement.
{"formula": "CsVMo2O8", "space_group": "P-3m1", "property": "lattice thermal conductivity", "of": {"temperature_K": 600}, "method": {"name": "the phonons' Boltzmann equation by relaxation times, with three-phonon and isotope scattering but none by spins, and wave-like tunnelling between branches, on forces from r²SCAN+U", "program": "The DFT code and phono3py 4.13, with our own scripts for the force constants", "known_error": "In our tests near 300 K, some in PBEsol, crystals that were too anharmonic for this method or had imaginary modes came out at 0.3 to 4 times the measured value."}, "notes": ["An element's sites are numbered in the order in which the structure lists them.", "The remaining notes are on the crystal's structure and ground state.", "In our tests on oxides, the gap in r²SCAN with a U missed measured ones by 0.5 eV on average, and was about as often too wide as too narrow.", "r²SCAN+U can choose the wrong magnetic order, or give one to a crystal that really has none."], "caution": "Some of these results are doubtful; see the notes after them.", "values": {"conductivity_W_per_m_K": null}, "structure": {"cell": {"a": 5.716, "c": 8.041}, "sites": [["Cs", "1a", 0, 0, 0], ["V", "1b", 0, 0, 0.5], ["Mo", "2d", "1/3", "2/3", 0.2863], ["O", "2d", "1/3", "2/3", 0.072], ["O", "6i", 0.1625, 0.8375, 0.3554]], "relaxed_in": "r²SCAN+U (U = 1 eV on V and 2.7 eV on Mo)", "starting_structure": "a measured one from the Crystallography Open Database"}, "ground_state": {"method": "r²SCAN+U", "program": "dft", "energy_above_hull_meV_per_atom": 0, "magnetic_order": "antiferromagnetic"}, "notes_on_the_results": {"notes": ["The conductivity isn't settled, since the fitted force constants give imaginary phonons, among them one of 18i cm⁻¹ at A (in the Brillouin zone of P-3m1), moving the atoms mostly perpendicular to c, with 100% of its kinetic energy on O (100% on O2), so the crystal may be unstable at 0 K in this method, though the error from the fit or the k-points can be as large in a soft mode.", "With the imaginary modes simply left out, phono3py gives 0.93 W/(m K) at 600 K, as a mean over directions, with principal values from 0.73 to 1.0. That is by relaxation times and tunnelling, and without four-phonon scattering. It may be far off, and counts as no value. In our test in DFT, five real crystals with modes of up to 110i cm⁻¹ came out at 0.3 to 1.9 times their measured conductivities.", "The forces are those of the antiferromagnetic state that was calculated, at 0 K. Its spins or orbitals then have less symmetry than the crystal, so the fit averages the force constants over their domains, and misses the harmonic forces by 1.6%. Heat that the spins carry is left out, and so is their scattering of phonons. That scattering would lower the lattice's part, above all where the spins are disordered. In our test at 300 K, MnF₂, MnO and MnTe, and NiO and Fe₂O₃ with a U, came out at 0.7 to 1.4 times their measured conductivities, but Cr₂O₃ at 3.4 times.", "Its harmonic spectrum, by frozen waves, leaves it unsettled whether any mode is imaginary. The lowest came out at 15i cm⁻¹ at Γ."]}, "run_times": {"this_property": ["Drawing of randomly displaced supercells: 2 s on 4 vCPUs (Intel Xeon).", "r²SCAN+U single point, 50 runs (spin-polarised): from 47 s (72 atoms, 3 k-points) to 14 min (120 atoms, 2×2×2 k-mesh) on 16 vCPUs (AMD EPYC), summing to 3.0 h.", "PBEsol+U single point, 4 runs (24 atoms, spin-polarised): from 12 s (16 k-points, light settings) to 25 s (24 k-points) on 4 vCPUs (AMD EPYC), summing to 73 s.", "PBEsol+U single point (24 atoms, 96 k-points, spin-polarised): 17 s on 16 vCPUs (AMD EPYC).", "PBEsol+U search for the lowest filling of the orbitals, 2 runs (24 atoms, 9 k-points, spin-polarised, light settings): 12 s to 4.5 min each on 4 vCPUs (AMD EPYC).", "PBEsol+U relaxation (24 atoms, 24 k-points, spin-polarised, 6 steps): 15 s on 16 vCPUs (AMD EPYC).", "PBEsol+U single point with band energies, 3 runs (24 atoms, 96 k-points, spin-polarised): from 17 s (bands at 15 k-points) to 42 s (bands at 75 k-points) on 16 vCPUs (AMD EPYC), summing to 86 s.", "PBEsol+U DFPT permittivity and Born charges with their ground state (24 atoms, 48 k-points, further k-points of its own for the field's response, spin-polarised): 2.8 min on 16 vCPUs (AMD EPYC).", "phono3py, harmonic phonons, after a fit of force constants to given forces (12 atoms, 847 q-points): 27 s on 16 vCPUs (AMD EPYC).", "phono3py, phonon Boltzmann transport by relaxation times with three-phonon scattering, after a fit of force constants to given forces (12 atoms, 847 q-points): 1.9 min on 16 vCPUs (AMD EPYC).", "Together these used 50 vCPU-hours."]}}